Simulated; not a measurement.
{"formula": "Rh2PtSn4", "space_group": "R-3m", "property": "Mössbauer parameters", "of": {"nucleus": "119Sn"}, "method": {"name": "r²SCAN", "program": "dft", "known_error": "In our tests its isomer shifts missed 27 measured ones by 0.12 mm/s on average, and its splittings were typically a quarter off, and too large for tin(II)."}, "notes": ["The parameters are for atoms at rest. Velocities are for the γ ray of 23.87 keV. The splitting has the sign of eQVzz, for the excited level's tabulated quadrupole moment Q of −132 mb (Stone, IAEA, INDC(NDS)-0833, 2021). A site's number counts its element's sites in the structure's order.", "The isomer shift is against CaSnO₃ or SnO₂, from the density at the nucleus by a straight line that is fitted to the measured shifts of 27 sites. How well it ranks similar crystals hasn't been tested.", "Spin–orbit coupling is left out, which can move the gradients at and beside Pt and Sn. In our tests it moved some heavy elements' by next to nothing, and Bi's in Bi₂Se₃ by over half."], "structure": {"cell": {"a": 4.164, "c": 28.455}, "sites": [["Rh", "6c", 0, 0, 0.0976], ["Pt", "3a", 0, 0, 0], ["Sn", "6c", 0, 0, 0.1982], ["Sn", "6c", 0, 0, 0.3811]], "relaxed_in": "r²SCAN", "starting_structure": "a calculated one from the Alexandria database"}, "values": {"sites": {"Sn1": {"isomer_shift_mm_per_s": 1.8, "quadrupole_splitting_mm_per_s": -0.09, "Vzz_1e21_V_per_m2": 1.07, "asymmetry": 0, "Vzz_axis": "along c (towards a neighbouring Rh)"}, "Sn2": {"isomer_shift_mm_per_s": 1.82, "quadrupole_splitting_mm_per_s": -0.78, "Vzz_1e21_V_per_m2": 9.42, "asymmetry": 0, "Vzz_axis": "along c"}}, "mean_isomer_shift_mm_per_s": 1.81}, "ground_state": {"method": "r²SCAN", "program": "dft", "energy_above_hull_meV_per_atom": 33, "magnetic_order": "none"}, "notes_on_the_results": {"notes": ["By Löwdin's projections, Sn1's valence shell holds 1.36 s and 2.49 p electrons, of which the p orbital along the axis of Vzz holds 0.86 electrons, and the two across it 0.82 each on average; Sn2's valence shell holds 1.48 s and 2.54 p electrons, of which the p orbital along the axis of Vzz holds 0.78 electrons, and the two across it 0.88 each on average. These counts move charge from anions to cations, so they compare only between sites with like neighbours, and to about 0.03 electron. In our tests an imbalance of under 0.2 electron followed the gradient poorly. In a few test crystals an s electron was worth about +3.6 mm/s of shift, and a p electron −0.4."]}, "run_times": {"this_property": ["r²SCAN single point with electric field gradients (7 atoms, 3,267 k-points): 13 s on 16 vCPUs (AMD EPYC).", "r²SCAN single point with electric field gradients (7 atoms, 1,350 k-points): 12 s on 4 vCPUs (AMD EPYC).", "r²SCAN single point (7 atoms, 722 k-points): 21 s on 4 vCPUs (AMD EPYC).", "Together these used 5.7 vCPU-minutes."]}}